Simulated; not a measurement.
{"formula": "Ta5Rh", "space_group": "Cmmm", "property": "optical response and colour of a metal", "method": {"name": "r²SCAN", "program": "dft", "known_error": "In our tests on 21 metals, its reflectance near 633 nm missed the measured one by 4 percentage points in the median, but by 19 to 28 in copper, TiN and AuAl₂, and in an earlier test by 38 in VN."}, "notes": ["The spectrum is that of independent particles, without local fields or spin–orbit coupling. The free electrons' damping isn't calculated, but taken as 0.1 eV. The transitions between bands are smeared by 0.1 eV, and their lifetimes, which would smooth peaks and dips, are left out.", "A reflectance is a flat surface's at normal incidence, and the colour is that of its mirror reflection in daylight. They and ε are means over polarisations. The film is free-standing and has that mean ε, and the sunlight is AM1.5G. The sphere is far smaller than the wavelength, and a value for a range is a mean over photon energy.", "The lowest plasmon is taken as the first energy at which ε₁ rises through zero with an ε₂ under 2, or under 5 if that zero is sharp. The strongest peak of energy loss can lie far higher. Over 8 eV ε₁ often grazes zero, so the plasmon can be many eV wide, and another zero could have counted. Its energy hasn't been tested against measurement."], "caution": "The crystal's structure or ground state is in some doubt; see the notes after the results.", "structure": {"cell": {"a": 3.275, "b": 13.636, "c": 4.614}, "sites": [["Ta", "2a", 0, 0, 0], ["Ta", "4i", 0, 0.3333, 0], ["Ta", "4j", 0, 0.1631, 0.5], ["Rh", "2c", 0.5, 0, 0.5]], "relaxed_in": "r²SCAN", "starting_structure": "a calculated one from the Alexandria database"}, "values": {"unscreened_plasma_energy_of_free_electrons_eV": 5.13, "least_unscreened_plasma_energy_over_polarisations_eV": 4.01, "polarisation_of_plasmon_and_onset": "along a", "lowest_plasmon_eV": 22.09, "interband_onset_eV": null, "reflectance_percent": {"450 nm": 57, "550 nm": 61, "633 nm": 62, "650 nm": 64}, "permittivity_at_633_nm": {"ε1": -6.8, "ε2": 24}, "interband_ε2": {"0.5 eV": 98, "0.75 eV": 81, "1 eV": 59, "1.25 eV": 45, "1.5 eV": 34, "2 eV": 23, "3 eV": 16, "5 eV": 13}, "plasmonic_quality_−ε1/ε2_at_633_nm": 0.29, "colour_CIELAB": {"L*": 82, "a*": -1, "b*": 4, "C*": 4}, "sunlight_absorbed_by_an_opaque_piece_percent": 33, "daylight_through_a_10_nm_film_percent": 18, "width_of_hyperbolic_range_eV": 0.0, "absorption_of_a_small_sphere_in_water_um2_per_um3": {"400 to 700 nm": 13, "700 to 1350 nm": 3.4}, "mean_interband_ε2_from_800_to_2500_nm": 61}, "ground_state": {"method": "r²SCAN", "program": "dft", "energy_above_hull_meV_per_atom": 32, "magnetic_order": "none"}, "notes_on_the_results": {"notes": ["The free electrons' plasma energy is 5.13 eV (5.9 along a, 4.0 along b and 5.3 along c). The plasmon is given for light polarised along a, where the crystal conducts best. That polarisation's ε₁ first rises through zero at 4.90 eV, but with an ε₂ of 11 that is too damped to count as a plasmon. The lowest zero that is sharp, or has little loss, is the plasmon at 22.09 eV.", "Up to 8 eV, the mean ε₂ of the transitions between bands has a local peak of 15 at 5.3 eV. For light polarised along a, the ε₂ of the transitions between bands is already over 1 at 0.3 eV, the lowest energy that is looked at, so no onset is given. A clear window, in which it stays under 1 just above the plasmon, is looked for only where the plasmon lies under 5 eV.", "At 633 nm, depending on the polarisation, it reflects 66% along a, 63% along b and 57% along c, a contrast of 9 points.", "The absorption of a small sphere of it in water has no strong, clear peak between 0.5 and 5 eV, but rises to 36 μm² per μm³ by 5 eV. The sphere's plasmon needs ε₁ near −3.5 and a small ε₂.", "From 3.55 eV to 4.89 eV, ε₁ is negative for one polarisation and positive for another, and that is the widest of several such stretches. But to count as hyperbolic it has to be larger in size than ε₂ in both, and no such range is 0.05 eV wide. Within that stretch it comes nearest at 4.64 eV, where ε is −1.2 + 11i along a, 0.70 + 12i along b and 1.9 + 14i along c.", "The remaining notes are on the crystal's structure and ground state.", "The crystal lies 32 meV per atom above another structure of this formula, one from Alexandria in space group C2/m."]}, "run_times": {"this_property": ["r²SCAN single point with independent-particle optics (6 atoms, 560 k-points, 280-point k-mesh for the optics, 105 bands, k·p interpolation between the k-points): 78 s on 4 vCPUs (Intel Xeon)."]}}